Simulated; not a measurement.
{"formula": "Mg2HgTe3", "space_group": "Cc", "property": "electric field gradients and quadrupole couplings", "method": {"name": "r²SCAN+rVV10", "program": "dft", "known_error": "These runs use's own PAW data, which differ from the ground state's."}, "notes": ["The gradients are for atoms at rest. Vzz is the tensor's principal value of largest size. A coupling is the size of eQVzz/h, for the isotope's tabulated quadrupole moment Q (Stone, IAEA, INDC(NDS)-0833, 2021). A site's number counts its element's sites in the structure's order.", "Spin–orbit coupling is left out, which can move the gradients at and beside Hg and Te. In our tests it moved some heavy elements' by next to nothing, and Bi's in Bi₂Se₃ by over half.", "We haven't compared a gradient at Hg with measurement, so the known error doesn't cover it.", "The remaining notes are on the crystal's structure and ground state.", "The gap in r²SCAN+rVV10 is typically 20 to 30% too narrow, by our tests.", "With spin–orbit coupling a gap in r²SCAN+rVV10 is usually too narrow, so it needn't be nearer the real one than the gap without."], "caution": "Some of these results are doubtful; see the notes after them.", "structure": {"cell": {"a": 7.917, "b": 13.709, "c": 7.937, "beta": 109.59}, "sites": [["Mg", "4a", 0, 0.0826, 0], ["Mg", "4a", 0.0043, 0.2497, 0.5007], ["Hg", "4a", 0.0025, 0.4157, 0.9993], ["Te", "4a", 0.3738, 0.0853, 0.1207], ["Te", "4a", 0.377, 0.2531, 0.6287], ["Te", "4a", 0.3831, 0.416, 0.1281]], "relaxed_in": "r²SCAN+rVV10", "starting_structure": "a calculated one from the Alexandria database"}, "values": {"sites": {"Mg1": {"Vzz_1e21_V_per_m2": 0.127, "asymmetry": 0.8, "isotope": "25Mg", "quadrupole_coupling_size_MHz": 0.609, "highest_NQR_line_MHz": 0.167}, "Mg2": {"Vzz_1e21_V_per_m2": -0.068, "asymmetry": 0.34, "isotope": "25Mg", "quadrupole_coupling_size_MHz": 0.327, "highest_NQR_line_MHz": 0.096}, "Hg": {"Vzz_1e21_V_per_m2": 0.81, "asymmetry": 0.65, "Vzz_axis": "at 81° to its shortest bond (to Te)", "isotope": "201Hg", "quadrupole_coupling_size_MHz": 7.59, "highest_NQR_line_MHz": 4.05}, "Te1": {"Vzz_1e21_V_per_m2": -18.3, "asymmetry": 0.89}, "Te2": {"Vzz_1e21_V_per_m2": 17.4, "asymmetry": 0.02}, "Te3": {"Vzz_1e21_V_per_m2": 17.5, "asymmetry": 0.02}}}, "ground_state": {"method": "r²SCAN+rVV10", "program": "dft", "energy_above_hull_meV_per_atom": 12, "magnetic_order": "none"}, "notes_on_the_results": {"notes": ["Where the asymmetry is near 1, Vzz's sign and axis say little."]}, "run_times": {"this_property": ["r²SCAN+rVV10 single point with electric field gradients (12 atoms, 96 k-points): 72 s on 4 vCPUs (Intel Xeon)."]}}